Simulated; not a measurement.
{"formula": "Mg2NF", "space_group": "I4_1/amd", "property": "doping limits", "method": {"name": "r²SCAN supercells of the charged native defects, at one k-point, relaxed in VASP, given their energies by single points in our DFT code, corrected for their size, and set against HSE06's band edges", "program": "VASP 6.6.1 for the supercells' structures, with our DFT code for their energies, our DFT code for the band edges and the permittivity, and pydefect 0.10.1 for the correction", "known_error": "Where two crystals' limits differed by 0.75 eV or more, the one with the lower value had reached the higher measured carrier density in 26 of 26 p-type pairs, mostly against three oxides, and 36 of 47 n-type ones, and in wide gaps the limits can be too hopeful by 0.7 eV or more. Those tests had VASP's energies for the supercells, and not our DFT code's. The cells weren't relaxed again in our DFT code, which would usually change the energies only slightly."}, "notes": ["The limits are from vacancies of Mg, N and F; interstitial Mg, N and F; the antisites F on N, F on Mg, N on Mg, Mg on F, Mg on N and N on F. Net charges are in brackets, with any spin. With its electrons paired, each is taken at its usual charges, or, if it has none, at growing charges of both signs, up to one that is too great for it, and beyond 4 only as far as its ions' full charges lead. Unpaired electrons are tried where one of those states has a level for them. A listed state needn't be the defect's stable one anywhere in the gap, and at a high charge may include carriers that the host traps beside it. The supercell has 72 atoms, and its images lie 10.1 Å apart. There, at one mean-value k-point, away from Γ, VASP relaxed 107 defect structures with PBEsol, and then, with r²SCAN, each defect's best at each charge that it held. A relaxation stops, often at its first step in the second functional, once it is predicted to gain under 4 meV more in the first or 8 meV in the second, and that gain is counted. One that runs out of steps may have up to 50 meV left. The size correction (after Kumagai and Oba) uses a static permittivity of 9.0 to 12.5 by axis.", "A limit is the Fermi level at which the first of these native defects costs nothing, and says nothing of whether a dopant dissolves or is shallow. The growth may be as rich in F as the element is at 0 K, and isn't limited by the hot gas.", "The remaining notes are on the crystal's structure and ground state.", "The gap in r²SCAN is typically 20 to 30% too narrow, by our tests."], "caution": "Some of these results are doubtful; see the notes after them.", "structure": {"origin_choice": 2, "cell": {"a": 4.173, "c": 10.054}, "sites": [["Mg", "8e", 0, 0.25, 0.0874], ["N", "4a", 0, 0.75, 0.125], ["F", "4b", 0, 0.25, 0.375]], "relaxed_in": "r²SCAN", "starting_structure": "a calculated one from the Materials Project"}, "values": {"host_band_gap_eV": 3.6, "p_type_limit_above_valence_band_eV": 1.21, "n_type_limit_below_conduction_band_eV": -0.13, "growth_for_these_limits": "the best for each doping"}, "ground_state": {"method": "r²SCAN", "program": "our DFT code", "energy_above_hull_meV_per_atom": 4, "magnetic_order": "none"}, "notes_on_the_results": {"notes": ["Aligned by the mean electrostatic potential, HSE06's valence-band top lies 0.63 eV below r²SCAN's, and its conduction-band bottom 0.07 eV above r²SCAN's, whose gap is 2.90 eV with the supercell's settings. The chemical potentials are bounded by the crystal's competing phases, calculated in our DFT code with r²SCAN at 0 K, and by N₂ at 1000 K and 1 bar, with free energies from CODATA and the NIST-JANAF tables. Any lower form of its own formula is ignored. These energies put the crystal 4 meV per atom above its competing phases of other formulas, which is within the functional's error, so it is taken as level with them, which narrows the chemical potentials' range or fixes them.", "The formation energies and limits are from single points in our DFT code with r²SCAN, at the same k-point, on the structures that VASP relaxed in that functional. The elements' energies are our DFT code's too, as the chemical potentials are. The structures, the spins and the orbitals that decide which states count are VASP's. So are r²SCAN's own gap and band edges above.", "p-type limit: 1.21 eV, counted from the valence-band top into the gap. With the Fermi level there, the F vacancy (+) costs nothing. This is with chemical potentials, counted from the elements at 0 K, of −0.85 eV for Mg, −1.03 eV for N and −5.37 eV for F, in equilibrium with N₂ gas at 1000 K and 1 bar, solid Mg₃N₂ from the Materials Project and solid Mg₃NF₃ from the Materials Project.", "In that growth, with the Fermi level at the valence-band top, the formation energies, in the order in which the donors would pin it, are −1.21 eV for the F vacancy (+), −1.99 eV for F on N (2+), −1.28 eV for the N vacancy (3+), −0.64 eV for the N vacancy (2+, spin 1/2), 0.12 eV for Mg on F (3+), an uncertain amount for Mg on N (5+), 0.87 eV for Mg on N (4+, spin 1/2), 0.65 eV for interstitial Mg (2+), 1.68 eV for interstitial N (3+), 1.74 eV for Mg on N (3+), 0.61 eV for the N vacancy (+), 1.39 eV for Mg on F (2+, spin 1/2), 1.54 eV for interstitial F (2+, spin 1/2), 1.63 eV for interstitial N (2+, spin 1/2), an uncertain amount for F on Mg (4+, spin 3/2), 3.07 eV for N on Mg (3+), an uncertain amount for F on Mg (3+, spin 1), an uncertain amount for F on Mg (2+, spin 1/2), 2.02 eV for interstitial N (+, spin 1), 4.25 eV for Mg on N (2+, spin 1/2), 4.56 eV for N on Mg (2+, spin 1/2), 3.34 eV for interstitial F (+), 3.53 eV for Mg on F (+), 4.26 eV for F on Mg (+, spin 1), 4.91 eV for N on Mg (+) and 7.39 eV for Mg on N (+). Where an amount is called uncertain, the potentials at the distant atoms, on which its correction for the supercell's size is aligned, disagree among themselves. Where a defect costs more at a greater charge, by these energies it never takes that charge with the Fermi level in the gap. Around the F vacancy (+), its 4 nearest Mg (at first 2.12 Å away) move about 0.1 Å outwards.", "n-type limit: −0.13 eV, counted from the conduction-band bottom into the gap, and so inside the band. Only with the Fermi level there would N on F (2−) cost nothing. In a gap this wide, the error in that edge leaves it open whether n-type doping is hindered. This is with chemical potentials, counted from the elements at 0 K, of 0.00 eV for Mg, −2.30 eV for N and −5.80 eV for F, in equilibrium with elemental Mg, solid Mg₃N₂ from the Materials Project and solid Mg₃NF₃ from the Materials Project.", "In that growth, with the Fermi level at the conduction-band bottom, the formation energies, in the order in which the acceptors would pin it, are 0.25 eV for N on F (2−), 0.21 eV for the F vacancy (−), 0.92 eV for the Mg vacancy (2−), 2.04 eV for F on Mg (3−), 0.92 eV for interstitial F (−), 4.90 eV for the N vacancy (3−), 1.75 eV for N on F (−, spin 1/2), 3.89 eV for F on Mg (2−, spin 1/2), 3.95 eV for the N vacancy (2−, spin 1/2), 6.89 eV for N on Mg (3−), 8.15 eV for Mg on F (3−), 5.98 eV for N on Mg (2−, spin 1/2), 3.02 eV for the Mg vacancy (−, spin 1/2), 9.58 eV for Mg on N (3−), 3.24 eV for the N vacancy (−), 7.02 eV for Mg on F (2−, spin 1/2), 8.46 eV for Mg on N (2−, spin 1/2), 4.33 eV for interstitial N (−), 6.21 eV for N on Mg (−, spin 1), 6.42 eV for Mg on F (−), 6.77 eV for F on Mg (−) and 8.29 eV for Mg on N (−). Where a defect costs more at a greater charge, by these energies it never takes that charge with the Fermi level in the gap. N on F (2−) has 5 Mg at 2.02 to 2.26 Å, where F had 4 Mg at 2.12 Å.", "HSE06 often falls short in a gap this wide. DD-RSH-CAM, a hybrid whose exact exchange follows the crystal's screening in r²SCAN, puts the band edges 4.9 eV apart, by our DFT code and without spin–orbit coupling. With its edges in place of HSE06's, the same defects would give a p-type limit of 2.16 eV and an n-type limit of 0.21 eV. In our tests on four oxides and nitrides, published n-type limits lay within about 0.2 eV of DD-RSH-CAM's, and three p-type ones between the two hybrids'.", "Interstitial N (3−), interstitial N (2−), N on Mg (5−) and N on Mg (4−) are left out, since each doesn't hold that charge here, and gives electrons to the conduction band or to distant atoms. Whether a defect holds a charge was tested only in PBEsol or r²SCAN, so a state that is left out might be held with the Fermi level between r²SCAN's band edge and HSE06's. The n-type limit lies beyond r²SCAN's own band edge, so such a state could pin the Fermi level sooner."]}, "run_times": {"this_property": ["Our DFT code, r²SCAN single point, 50 runs: from 5 s (8 atoms, 128 k-points) to 1.7 min (72 atoms, 1 k-point, spin-polarised, charged cell) on 4 vCPUs, summing to 32 min.", "Our DFT code, HSE06 single point with band energies (8 atoms, 147 k-points, bands at 2 k-points): 20 s on 16 vCPUs (AMD EPYC).", "Our DFT code, r²SCAN single point with band energies (8 atoms, 243 k-points, bands at 4 k-points): 4 s on 4 vCPUs (AMD EPYC).", "Our DFT code, r²SCAN DFPT Γ-point phonons, permittivity and Born charges with their ground state (8 atoms, 200 k-points, further k-points of its own for the field's response): 12 s on 16 vCPUs (AMD EPYC).", "pydefect, finite-size charge corrections, 161 runs: 2 to 4 s each on 4 vCPUs, summing to 6.4 min.", "Our DFT code, r²SCAN DFPT permittivity and Born charges with their ground state (8 atoms, 200 k-points, further k-points of its own for the field's response): 22 s on 4 vCPUs (AMD EPYC).", "Our DFT code, RPA@r²SCAN dielectric matrix at one q-point with its ground state (8 atoms, 9 k-points, 786 empty bands, 150 eV screening cutoff): 10 s on 4 vCPUs (AMD EPYC).", "Our DFT code, DD-RSH-CAM single point (8 atoms, 147 k-points): 16 s on 16 vCPUs (AMD EPYC).", "Our DFT code, DD-RSH-CAM's screened stand-in single point with band energies (8 atoms, 147 k-points, bands at 2 k-points): 30 s on 16 vCPUs (AMD EPYC).", "Its runs, timed or not, include those on the perfect crystal, and any on an element, but not those behind its hull of competing phases."]}}